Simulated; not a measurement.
{"formula": "Hf4CoP", "space_group": "P4/mcc", "property": "phonon spectrum", "method": {"name": "harmonic phonons by finite displacements in r²SCAN", "program": "The DFT code for the forces and phonopy 4.13 for the interpolation, with our own scripts for the force constants and sums", "known_error": "In our tests on crystals that r²SCAN makes metals without moments, the entropy at 298 K was typically 2% from the measured one and at worst 13% too low (13 crystals), the highest optical frequency at Γ, without any longitudinal shift, typically 4% and at worst 14% (14), and the zone's boundary wasn't tested."}, "notes": ["The force constants are from frozen waves at 6 distinct wavevectors, on a superlattice that is at least 10 Å across.", "The electrons are smeared by 0.15 eV, which weakens any anomaly that comes from the Fermi surface.", "The sums over the modes are given whether or not the crystal survives to each temperature, and leave out anharmonicity, thermal expansion and the electrons' part.", "The k-points can move a metal's low modes far: in our tests a denser mesh raised one by half in one metal, and made a large imaginary one real in another.", "An instability that the Fermi surface causes between the calculated wavevectors could be missed, as could a weak one to a uniform strain.", "The Debye temperature is that of a Debye spectrum with the same mean frequency, and can lie far from the usual one, which rests on the sound waves.", "The dispersion's lines are in the reciprocal axes of the conventional cell, and run from Γ up to the wave that doubles the primitive cell. A point with * is interpolated, which is least sure for the lowest branches, and can make a real mode imaginary.", "The values leave out spin–orbit coupling.", "The remaining notes are on the crystal's structure and ground state.", "r²SCAN puts the magnetic metals Cr, Fe and Co too low in energy beside many of their compounds, so one that has been made can seem unstable, most of all where that element is among its competing phases."], "values": {"has_imaginary_modes": false, "highest_frequency_cm-1": 305, "optical_frequencies_at_gamma_cm-1": [78, 78, 93, 96, 96, 101, 106, 106, 109, 110, 115, 115, 118, 123, 123, 125, 129, 136, 139, 141, 145, 146, 178, 178, 195, 195, 224, 224, 275, 283, 283, 305, 305], "frequencies_at_zone_boundary_cm-1": {"X": [43, 45, 61, 67, 82, 85, 94, 95, 102, 106, 107, 114, 114, 115, 117, 121, 124, 126, 128, 129, 131, 131, 136, 139, 141, 155, 182, 192, 203, 223, 231, 274, 283, 285, 304, 304], "M": [45, 60, 60, 75, 80, 80, 90, 94, 98, 99, 112, 112, 117, 118, 118, 119, 121, 123, 123, 132, 132, 132, 133, 140, 143, 165, 165, 204, 204, 222, 236, 275, 285, 285, 302, 302], "R": [63, 63, 73, 73, 90, 90, 90, 90, 105, 105, 106, 106, 110, 110, 116, 116, 123, 123, 133, 133, 136, 136, 138, 138, 174, 174, 181, 181, 198, 198, 212, 212, 285, 285, 287, 287], "Z": [68, 68, 68, 68, 93, 93, 104, 104, 104, 104, 111, 111, 114, 114, 114, 114, 116, 116, 120, 120, 140, 140, 144, 144, 170, 170, 170, 170, 189, 189, 213, 213, 287, 287, 287, 287], "A": [69, 69, 87, 87, 88, 88, 92, 92, 92, 92, 102, 102, 102, 102, 116, 116, 131, 131, 132, 132, 132, 132, 136, 136, 178, 178, 178, 178, 197, 197, 213, 213, 287, 287, 287, 287]}, "dispersion_cm-1": {"(ζ, 0, 0)": {"ζ = 0": [0, 0, 0, 78, 78, 93, 96, 96, 101, 106, 106, 109, 110, 115, 115, 118, 123, 123, 125, 129, 136, 139, 141, 145, 146, 178, 178, 195, 195, 224, 224, 275, 283, 283, 305, 305], "ζ = 1/4*": [26, 27, 54, 72, 79, 79, 95, 97, 101, 107, 108, 109, 110, 115, 118, 122, 125, 125, 126, 128, 134, 134, 138, 142, 144, 167, 180, 193, 199, 224, 228, 274, 283, 284, 304, 305], "ζ = 1/2": [43, 45, 61, 67, 82, 85, 94, 95, 102, 106, 107, 114, 114, 115, 117, 121, 124, 126, 128, 129, 131, 131, 136, 139, 141, 155, 182, 192, 203, 223, 231, 274, 283, 285, 304, 304]}, "(ζ, ζ, 0)": {"ζ = 0": [0, 0, 0, 78, 78, 93, 96, 96, 101, 106, 106, 109, 110, 115, 115, 118, 123, 123, 125, 129, 136, 139, 141, 145, 146, 178, 178, 195, 195, 224, 224, 275, 283, 283, 305, 305], "ζ = 1/4*": [28, 38, 70, 71, 77, 83, 86, 95, 102, 105, 109, 111, 111, 117, 118, 120, 124, 128, 128, 130, 134, 135, 136, 137, 142, 169, 172, 198, 199, 223, 231, 274, 284, 284, 304, 304], "ζ = 1/2": [45, 60, 60, 75, 80, 80, 90, 94, 98, 99, 112, 112, 117, 118, 118, 119, 121, 123, 123, 132, 132, 132, 133, 140, 143, 165, 165, 204, 204, 222, 236, 275, 285, 285, 302, 302]}, "(0, 0, ζ)": {"ζ = 0": [0, 0, 0, 78, 78, 93, 96, 96, 101, 106, 106, 109, 110, 115, 115, 118, 123, 123, 125, 129, 136, 139, 141, 145, 146, 178, 178, 195, 195, 224, 224, 275, 283, 283, 305, 305], "ζ = 1/4*": [36, 36, 56, 81, 81, 99, 102, 102, 102, 102, 102, 111, 111, 113, 113, 113, 122, 122, 125, 137, 139, 140, 141, 146, 149, 173, 173, 185, 185, 212, 216, 250, 282, 282, 298, 298], "ζ = 1/2": [68, 68, 68, 68, 93, 93, 104, 104, 104, 104, 111, 111, 114, 114, 114, 114, 116, 116, 120, 120, 140, 140, 144, 144, 170, 170, 170, 170, 189, 189, 213, 213, 287, 287, 287, 287]}}, "density_of_states": {"bin_width_cm-1": 20, "percent_of_modes": [0, 1, 3, 7, 13, 20, 22, 3, 7, 5, 4, 3, 1, 1, 9, 2]}, "mean_frequency_cm-1": 146, "mean_frequency_by_element_cm-1": {"Hf": 111, "Co": 174, "P": 260}, "debye_temperature_of_the_mean_frequency_K": 280, "widest_gap_cm-1": 7, "branch_groups": [{"branches": 32, "range_cm-1": [0, 275], "kinetic_energy_percent": {"Hf": 74, "Co": 19}}, {"branches": 4, "range_cm-1": [282, 305], "kinetic_energy_percent": {"P": 96}}], "zero_point_energy_meV_per_atom": 27.2, "vibrational_free_energy_meV_per_atom": {"50 K": 27, "100 K": 22, "200 K": 0, "298 K": -33, "600 K": -178, "1000 K": -430}, "vibrational_entropy_J_per_K_mol_atoms": {"50 K": 4.3, "100 K": 13.6, "200 K": 27.7, "298 K": 36.9, "600 K": 53.9, "1000 K": 66.6}, "isochoric_heat_capacity_J_per_K_mol_atoms": {"50 K": 9.0, "100 K": 17.4, "200 K": 22.5, "298 K": 23.8, "600 K": 24.6, "1000 K": 24.8}, "isochoric_specific_heat_at_298_K_J_per_g_K": 0.177, "mean_on_site_force_constant_N_per_m": {"Hf": 141, "Co": 110, "P": 128}, "rms_displacement_along_one_axis_at_298_K_Å": {"Hf": 0.073, "Co": 0.08, "P": 0.082}, "rms_displacement_along_one_axis_at_0_K_Å": {"Hf": 0.031, "Co": 0.042, "P": 0.049}, "rms_displacement_by_axis_at_298_K_Å": {"Hf": {"c": 0.076, "perpendicular to c": 0.072}, "Co": {"c": 0.074, "perpendicular to c": 0.082}, "P": {"c": 0.097, "perpendicular to c": 0.073}}}, "structure": {"cell": {"a": 6.318, "c": 5.356}, "sites": [["Hf", "8m", 0.1577, 0.3296, 0], ["Co", "2a", 0, 0, 0.25], ["P", "2c", 0.5, 0.5, 0.25]], "relaxed_in": "r²SCAN", "starting_structure": "a calculated one from the Materials Project"}, "ground_state": {"method": "r²SCAN", "program": "dft", "energy_above_hull_meV_per_atom": 101, "magnetic_order": "none"}, "notes_on_the_results": {"notes": ["The zone's boundary is listed only where a wave doubles the cell. The softest mode there has 95% of its kinetic energy on Hf, and moves the atoms mostly perpendicular to c."]}, "run_times": {"this_property": ["r²SCAN single point (12 atoms, 384 k-points): 45 s on 4 vCPUs (Intel Xeon).", "r²SCAN single point, 28 runs: from 33 s (12 atoms, 384 k-points) to 6.0 min (24 atoms, 192 k-points) on 16 vCPUs, summing to 78 min.", "phonopy, phonon spectrum and thermal properties from given force constants (12 atoms): 1 s on 4 vCPUs (AMD EPYC).", "phonopy, phonon density of states from given force constants (12 atoms): 1 s on 4 vCPUs (AMD EPYC).", "phonopy, phonon dispersion from given force constants (12 atoms): 1 s on 4 vCPUs (AMD EPYC).", "Together these used 21 vCPU-hours."]}}